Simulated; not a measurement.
{"property": "capture of carriers at a defect's level", "host": "4H-SiC", "formula": "SiC", "space_group": "P6_3mc", "defect": "Mg on a site of Si next to an interstitial C", "symbol": "Mg_Si–C_i", "level": "(0/-1)", "lies_on": "the quasi-cubic site of Si", "series": ["Capture at the levels of Mg_Si–C_i in 4H-SiC", "Capture at the (0/-1) level of Mg_Si in 4H-SiC, alone and with a neighbouring defect", "Capture at the (0/-1) level of C_i in 4H-SiC, alone and with a neighbouring defect"], "method": "Every value is calculated by DFT, and not measured, in our plane-wave PAW DFT code. Each is under its method's name: the screened hybrid HSE06; DD-r²SCAN, which is r²SCAN with a share of 1/ε∞ = 0.151 of unscreened exact exchange; the middle-range hybrid HISS; or plain r²SCAN, whose gap is too narrow. The cell has 160 sites, on r²SCAN's lattice, with a shifted 2×2×2 k-mesh and smooth cutoffs centred on 390 eV (HSE06, DD-r²SCAN, HISS and r²SCAN). Each charge's start came from a search of many sites, shapes and spins in r²SCAN and HSE06, on an earlier build. HSE06 relaxed those starts. To find two states that a downhill path joins, one charge's structure is then given the other charge and relaxed. Each method relaxed both states at those spins, and followed each along the line through the minima, with closed shells kept unpolarised. Lower electronic states were searched for at both minima's structures, and not at the other points. The points take a looser SCF tolerance than the default, which moved a test's energy by under 0.2 meV. Where the carrier leaves its orbital on the defect, the difference of the two curves is extended as a straight line. Levels have Kumagai and Oba's correction (Phys. Rev. B 89, 195205), and count from that method's own band edges. The ions beyond the cell are added, as a second vibration that a point charge displaces, to the relaxation energies, Huang–Rhys factors, light, barriers and cross-sections. Cross-sections follow Alkauskas, Yan and Van de Walle (Phys. Rev. B 90, 075202), on each method's anharmonic curves. All take HSE06's electron–phonon coupling with the bands within 26 meV of the edge, uncorrected for the cell's charge, and a point charge's Sommerfeld factor at HSE06's harmonic mean mass. That analysis is by our own code. There is no spin–orbit coupling, dispersion term, vibrational entropy or narrowing of the gap by vibrations.", "lab_check": {"result": "This kind missed most of the marks that were set before it was compared with measurements. Only its levels passed. The figures are HSE06's, mostly for Si, Ge and GaN, and no gate oxide or silicon nitride was checked.", "levels": "Passed in HSE06 and DD-r²SCAN, and missed in the other two. 55 of 57 were found, and missed by 0.13 eV on average (10% of the gap), and by up to 0.67. DD-r²SCAN's missed by 0.13, HISS's by 0.18 and r²SCAN's by 0.28. Differences within a host missed by 0.14 eV, which is 90% of their mean size, though those over 0.2 eV had the right sign in 93% of pairs. The only three in oxides (Ga₂O₃ and ZnO) were all about 0.4 eV too shallow (34 to 71% of their depth). HSE06's gaps of GaN and AlN are 8% too narrow, and the other hybrids' 5 to 16% too wide. Oxides' gaps may be further off.", "relaxation_energies": "Missed. 20 were too large by 0.17 eV on average (53% of the measured mean), as an offset and not a factor, and the other hybrids' were larger still. In GaN about 0.07 eV of that comes from how the measured ones are defined. Changes within a host were good to 28%, and those over 0.1 eV had the right sign in 96% of pairs. Ten phonon energies were 37% too low, largely as they leave out the ions beyond the cell.", "light": "Missed. All 16 energies were too low, by 0.45 eV on average (17%; DD-r²SCAN's missed by 12% and HISS's by 11%) and by up to 1.3 in ZnO, though changes over 0.2 eV within a host all had the right sign. Ten widths in GaN were within 11% on average, but their order was unreliable.", "cross_sections": "Missed badly. 30 of 44 got a value. The 16 that release under three times their relaxation energy were off by a median factor of 10, and by up to 10⁵. The other 14 were off by a median factor of about 6,000, and by up to 10¹⁰ or more, nearly all too low, as were all 7 at attractive centres.", "barriers": "Missed. The cross-sections' own had a value for only 11, which missed by 0.02 eV on average, or as much as their size. Of the 16 classical barriers on the curves, 8 were under 0.1 eV, and the rest were 0.12 to 2.3 eV. So a high barrier or a small cross-section here doesn't show that the real capture is slow."}, "known_error": "A random sample, of 69 levels of 25 defects, was repeated in HSE06 in a cell about twice as large, at one k-point. In gaps over 2 eV the levels moved by 0.3% of the gap on average, the relaxation energies by 1.5% of their mean and the barriers by 5% of theirs. In narrower gaps those were 1.3%, 7% and 27%, the last mostly in a few cases. Cross-sections typically moved under twofold, but at worst by over 10⁵ (in Ge). By the later, fuller set of those repeats, about one in nine distances between the minima, and one in seven Huang–Rhys factors, moved by 10% or more. Searching 26 crossings in all coordinates changed their barriers by about 20% of their mean, and lowered 5 by over 0.1 eV. In a small cell, VASP's HSE06 repeated 172 sums of the two relaxation energies to 0.3% of their mean in the wider gaps, and to 0.5% in the narrower. In one more it ended in another electronic state, and was 55% higher. A barrier that rests on an extended curve is rough. Searching 61 defects again, with three times the random moves, found a lower state at 7 of their 183 stable charges (4%).", "definitions": "Q is the mass-weighted distance along the straight line from the higher charge's minimum (x = 0) to the lower's (x = 1). A charge's relaxation energy is its energy at the other's structure above its own minimum. Its phonon energy is from the cell's curvature along Q about that minimum, and its Huang–Rhys factor counts the phonons in its relaxation. A barrier on the curves is the least classical energy at which the two states meet, with the carrier at its band's edge. Tunnelling or a crossing off the line can make a real activation energy far lower, and a repulsive centre's field adds to it. Marcus's is (released − λ)²/4λ, for the mean relaxation energy λ, where the two are within twofold. A capture is inverted if it releases more than the final charge's relaxation energy. Light's energies are vertical ones, between the level and that band's edge. They're given where they lie in the gap and both charges keep the carrier on the defect, and don't show that it glows. A width is at half height, for a Gaussian. It takes one vibration along the line for all those in the cell, and so is narrower than they would give wherever soft and stiff ones both take part. A cross-section is for direct capture by many phonons alone, into one final structure, and is the coefficient over √(3kT/m), with the density-of-states mass. It leaves out capture through excited or hydrogen-like states, other vibrations, Auger capture and light, so a real one can be far larger. The carrier is taken to be in its band, though many oxides trap holes by themselves. A host's atom between the sites, with an empty site beside it, has sometimes just swung aside by about 1 Å, with its bonds whole. A small v is a vacancy.", "band_gap_eV": {"HSE06": 3.14, "DD-r²SCAN": 3.5, "HISS": 3.68, "r²SCAN": 2.61}, "level_above_valence_band_eV": {"HSE06": 1.88, "DD-r²SCAN": 1.98, "HISS": 2.13, "r²SCAN": 1.52}, "distance_between_the_minima_u½Å": {"HSE06": 2.44, "DD-r²SCAN": 2.44, "HISS": 2.43, "r²SCAN": 2.47}, "longest_move_of_an_atom_Å": {"HSE06": 0.52, "DD-r²SCAN": 0.51, "HISS": 0.51, "r²SCAN": 0.52}, "part_of_each_relaxation_energy_from_ions_beyond_the_cell_eV": 0.09, "states": [{"charge": 0, "net_spin_μB": 0, "structure_in_HSE06": "One Mg lies on a 4-fold site of Si, with 5 C at 2.04 to 2.27 Å. One C lies 0.66 Å from a 4-fold site of C, with 1 C at 1.23 Å, 2 Si at 1.89 to 1.92 Å and 1 Mg at 2.27 Å. Those two atoms are 2.27 Å apart. Of the host's other atoms, these have drawn apart: Si–C from 1.90 to 2.51 Å and Si–C from 1.88 to 2.46 Å.", "relaxation_energy_eV": {"HSE06": 0.74, "DD-r²SCAN": 0.76, "HISS": 0.84, "r²SCAN": 0.69}, "phonon_energy_meV": {"HSE06": 53, "DD-r²SCAN": 53, "HISS": 55, "r²SCAN": 52}, "Huang_Rhys_factor": {"HSE06": 13.0, "DD-r²SCAN": 13.0, "HISS": 14.0, "r²SCAN": 12.0}}, {"charge": -1, "net_spin_μB": 1, "structure_in_HSE06": "One Mg lies on a 4-fold site of Si, with 5 C at 2.05 to 2.22 Å. Those two atoms are 2.22 Å apart. Of the host's other atoms, these have drawn apart: Si–C from 1.88 to 2.80 Å.", "relaxation_energy_eV": {"HSE06": 0.73, "DD-r²SCAN": 0.71, "HISS": 0.77, "r²SCAN": 0.65}, "phonon_energy_meV": {"HSE06": 67, "DD-r²SCAN": 66, "HISS": 69, "r²SCAN": 64}, "Huang_Rhys_factor": {"HSE06": 10.0, "DD-r²SCAN": 10.0, "HISS": 11.0, "r²SCAN": 9.4}}], "electron_capture": {"reaction": "Mg_Si–C_i(0) + e⁻ → Mg_Si–C_i(-1)", "centre": "neutral", "energy_released_eV": {"HSE06": 1.26, "DD-r²SCAN": 1.52, "HISS": 1.55, "r²SCAN": 1.09}, "barrier_on_the_curves_eV": {"HSE06": "not found, as the level stops moving", "DD-r²SCAN": "not found, as the level stops moving", "HISS": "not found, as the level stops moving", "r²SCAN": "not found, as the level stops moving"}, "Marcus's_barrier_eV": {"HSE06": 0.09, "DD-r²SCAN": 0.21, "HISS": 0.17, "r²SCAN": 0.07}, "emitted_light_eV": {"HSE06": 0.53, "DD-r²SCAN": 0.81, "HISS": 0.78, "r²SCAN": 0.44}, "absorbed_light_that_frees_the_carrier_eV": {"HSE06": 2.0, "DD-r²SCAN": 2.28, "HISS": 2.39, "r²SCAN": 1.78}, "no_cross_section": "The curves give none."}, "hole_capture": {"reaction": "Mg_Si–C_i(-1) + h⁺ → Mg_Si–C_i(0)", "centre": "attractive", "energy_released_eV": {"HSE06": 1.88, "DD-r²SCAN": 1.98, "HISS": 2.13, "r²SCAN": 1.52}, "Marcus's_barrier_eV": {"HSE06": 0.45, "DD-r²SCAN": 0.53, "HISS": 0.55, "r²SCAN": 0.27}, "emitted_light_eV": {"HSE06": 1.14, "DD-r²SCAN": 1.23, "HISS": 1.29, "r²SCAN": 0.83}, "its_width_at_0_K_eV": {"HSE06": 0.37, "DD-r²SCAN": 0.37, "HISS": 0.41, "r²SCAN": 0.34}, "absorbed_light_that_frees_the_carrier_eV": {"HSE06": 2.61, "DD-r²SCAN": 2.69, "HISS": 2.9, "r²SCAN": 2.17}, "doubts_on_the_cross_section": "An attractive centre often captures much faster through its hydrogen-like states.", "direct_multiphonon_cross_section_at_300_K_cm²": {"HSE06": 6.1e-21, "DD-r²SCAN": 1.4e-21, "HISS": 1.9e-21, "r²SCAN": 3.6e-19}, "its_range_among_the_hybrids_in_decades": 0.6, "in_HSE06": {"coupling_eV_per_u½Å": 0.015, "coupling_taken_at": "Mg_Si–C_i(-1)", "Sommerfeld_factor_at_300_K": 13.0, "coefficient_at_300_K_cm³_per_s": 5.5e-14, "cross_section_cm²": {"150 K": 8.6e-21, "450 K": 7.7e-21}, "its_activation_energy_near_300_K_eV": 0.0}}, "agreement_between_methods": {"the_level_lies": {"in the gap's upper half": "HSE06, DD-r²SCAN, HISS and r²SCAN"}, "the_electron's_capture_is": {"inverted": "HSE06, DD-r²SCAN, HISS and r²SCAN"}, "the_hole's_capture_is": {"inverted": "HSE06, DD-r²SCAN, HISS and r²SCAN"}, "range_of_λ_among_the_hybrids_as_percent_of_its_mean": 9}, "atoms_in_HSE06": {"orbital_that_takes_the_carrier": "By Löwdin's projections at x = 0.4 and one k-point, which can make like atoms differ, it has 43% on C2 (mostly p), 14% on C1 (mostly p) and 8% on Si2 (mostly p), and 6% on the half of the atoms that is furthest from the defect.", "bonds_and_near_distances_that_change_most_Å_from_0_to_-1": ["Si1–C2 2.514 → 1.946", "C1–Si2 1.915 → 1.785", "Si1–C1 1.885 → 1.955", "Si1–C6 1.844 → 1.896", "C1–Mg1 2.266 → 2.216", "C1–C2 1.229 → 1.273"], "columns": "atom | place at x = 0, in Å from the defect's middle | move to x = 1, in Å | moments at x = 0 and 1, in μB | Bader charges likewise", "nearest_atoms": ["C1 | 0.28 -0.97 -0.52 | 0.09 -0.07 0.15 | 0.00 0.24 | -0.90 -1.24", "Mg1 | -0.28 0.97 0.52 | 0.00 -0.07 -0.03 | 0.00 0.01 | 1.63 1.64", "C2 | -0.77 -1.17 0.10 | -0.15 0.13 -0.48 | 0.00 0.23 | -1.02 -1.25", "Si1 | -0.20 -1.04 -2.35 | -0.08 0.01 0.13 | 0.00 0.09 | 2.87 2.87", "Si2 | 1.51 -2.02 0.49 | 0.05 0.00 0.03 | 0.00 0.06 | 2.87 2.89", "C5 | -0.28 0.68 2.54 | 0.01 0.00 -0.01 | 0.00 0.00 | -2.87 -2.89", "C6 | 1.32 -1.99 -2.78 | -0.04 0.01 0.04 | 0.00 0.04 | -2.84 -2.82", "C7 | -1.79 -1.95 -2.69 | -0.04 -0.03 -0.05 | 0.00 0.04 | -2.85 -2.82"]}, "curves_in_HSE06": {"columns": "x | Q in u½Å | the cell's energy in eV above its own minimum, of Mg_Si–C_i(0) | of Mg_Si–C_i(-1). Brackets mark a point that the curve leaves out, as one charge's electrons are changing their state there or before it, and a dash one that wasn't obtained.", "points": ["-0.88 | -2.14 | 2.574 | (2.633)", "-0.66 | -1.61 | 1.400 | (1.631)", "-0.45 | -1.11 | 0.613 | 1.028", "-0.33 | -0.82 | 0.307 | 0.821", "0.00 | 0.00 | 0.000 | 0.644", "0.20 | 0.49 | 0.059 | 0.619", "0.40 | 0.98 | 0.170 | 0.518", "0.60 | 1.47 | 0.278 | 0.323", "1.00 | 2.44 | 0.648 | 0.000", "1.24 | 3.04 | 1.251 | 0.236", "1.38 | 3.37 | 1.805 | 0.626", "1.55 | 3.78 | 2.767 | 1.431", "1.71 | 4.17 | (4.079) | 2.637"]}, "host_crystal": {"primitive_cell_Å": ["3.0779 0.0000 0.0000", "-1.5390 2.6655 0.0000", "0.0000 0.0000 10.0772"], "supercell_matrix": [[0, 4, 0], [2, -1, -1], [-5, -2, 0]], "nearest_image_Å": 12.3, "means_over_directions_in_r²SCAN": {"optical_permittivity": 6.64, "static_permittivity": 10.0, "mean_longitudinal_optical_phonon_meV": 121}, "masses_of_one_band_and_valley_in_HSE06": {"electron": {"density_of_states": 0.35, "harmonic_mean": 0.34}, "hole": {"density_of_states": 1.6, "harmonic_mean": 0.68}}}, "notes_on_the_results": {"notes_with_values_in_HSE06_unless_they_name_another_method": ["In HSE06, DD-r²SCAN, HISS and r²SCAN the level stops moving along the line before it reaches the conduction band. An excited state, which an extended curve may follow, or other motions could still take it there, so this doesn't show that electrons are captured slowly."]}, "run_times": ["HSE06 relaxation and search for lower electronic states in our DFT code, 3 runs (161 atoms): 23 to 26 s each on one H100.", "HSE06 in our DFT code: both charges' relaxations, the points of both curves, and the searches for lower electronic states (161 atoms): 201 s on one H100.", "HSE06 relaxation of the perfect supercell, and band edges in the primitive cell, in our DFT code (160 atoms): 12 s on one H200.", "HSE06 electron–phonon couplings with the band edges in our DFT code (161 atoms): 97 s on one H100.", "DD-r²SCAN in our DFT code: both charges' relaxations, the points of both curves, and the searches for lower electronic states (161 atoms): 217 s on one H100.", "DD-r²SCAN relaxation of the perfect supercell, and band edges in the primitive cell, in our DFT code (160 atoms): 15 s on one H100.", "HISS in our DFT code: both charges' relaxations, the points of both curves, and the searches for lower electronic states (161 atoms): 229 s on one H100.", "HISS relaxation of the perfect supercell, and band edges in the primitive cell, in our DFT code (160 atoms): 33 s on one H200.", "r²SCAN in our DFT code: both charges' relaxations, the points of both curves, and the searches for lower electronic states (161 atoms): 964 s on 32 vCPUs (Intel Xeon 6975P-C).", "r²SCAN relaxation of the perfect supercell, and band edges in the primitive cell, in our DFT code (160 atoms): 17 s on 32 vCPUs (AMD EPYC)."]}